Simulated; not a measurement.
{"formula": "K3HF2", "space_group": "Immm", "property": "relaxed structure and formation energy", "method": {"name": "r²SCAN", "program": "dft", "known_error": "On oxides and halides in our tests, it missed measured formation enthalpies by 0.07 eV per atom and volumes by 1% on average. Its competing phases and elements may have used any of our builds. Put on one zero, their energies agreed within 0.13 meV per atom in nine of ten, but about one magnetic run in fifty ended in another state."}, "notes": ["A learned potential took the relaxation's first steps, and DFT finished it. No distortion of lower symmetry was looked for, except any that an order of spins or orbitals brings, so the crystal may be unstable against one.", "The hull is built from a list of measured and predicted phases of these elements, in the same method. Most of those were relaxed by a learned potential and then loosely by DFT, which in a few left the potential's cell as it was.", "A label such as K1 counts that element's sites, in the structure's order.", "The formation energy is relative to bcc K, H₂ molecules and F₂ molecules.", "Our list of phases has no other structure of this formula, so none was compared.", "The gap in r²SCAN is typically 20 to 30% too narrow, by our tests."], "values": {"formation_energy_eV_per_atom": -2.045, "energy_above_hull_meV_per_atom": 4, "cohesive_energy_eV_per_atom": 3.15, "band_gap_eV": 4.64, "gap_is_direct": false, "least_direct_gap_eV": 5.2, "density_g_per_cm3": 2.19, "volume_Å3_per_atom": 19.75, "magnetic_order": "none", "dimensions_of_bonding": 3, "is_polar": false, "nearest_neighbours_Å": {"K–F": 2.65, "K–H": 2.7}, "neighbours": {"K1": "2 H at 2.70 Å and 4 F at 2.70 Å [KH₂F₄ octahedron]", "K2": "4 F (2 at 2.65 and 2 at 2.70 Å) and 2 H at 2.77 Å [KF₄H₂ octahedron]", "H": "6 K (2 at 2.70 and 4 at 2.77 Å)", "F": "6 K (2 at 2.65 and 4 at 2.70 Å)"}, "shortest_distances_of_other_pairs_Å": {"K–K": 3.74}, "lowest_mixture_of_other_formulas": [{"formula": "KF", "space_group": "Fm-3m", "share_of_atoms": 0.667, "formation_energy_eV_per_atom": -2.929, "structure_is_from": "the Materials Project"}, {"formula": "KH", "space_group": "Fm-3m", "share_of_atoms": 0.333, "formation_energy_eV_per_atom": -0.292, "structure_is_from": "the Materials Project"}], "energy_above_that_mixture_meV_per_atom": 4}, "structure": {"cell": {"a": 3.824, "b": 5.396, "c": 11.481}, "sites": [["K", "2a", 0, 0, 0], ["K", "4i", 0, 0, 0.326], ["H", "2d", 0.5, 0, 0.5], ["F", "4j", 0.5, 0, 0.1663]], "relaxed_in": "r²SCAN", "before_relaxation": {"source": "a calculated one from the Alexandria database", "space_group": "Immm", "cell": {"a": 3.879, "b": 5.48, "c": 11.651}, "sites": [["K", "2a", 0, 0, 0], ["K", "4i", 0, 0, 0.328], ["H", "2d", 0.5, 0, 0.5], ["F", "4j", 0.5, 0, 0.1666]]}}, "notes_on_the_results": {"notes": ["The relaxed crystal is itself among the listed phases, one from Alexandria.", "No moments survive from a start with parallel spins.", "The band gap is indirect, from the zone-boundary point k = (0.5, 0.5, 0) to the zone-boundary point k = (0, 0, 1). The least direct gap lies at the zone-boundary point k = (0.5, 0.5, 0). Here k is in the reciprocal axes of the conventional cell."]}, "run_times": {"relaxation_and_ground_state": ["The learned potential PET-MAD, first guess at the structure, which DFT may not use (6 atoms): 18 s on 4 vCPUs (AMD EPYC).", "r²SCAN single point, 2 runs (6 atoms): 10 s (72 k-points, spin-polarised) and 14 s (320 k-points) on 4 vCPUs (Intel Xeon).", "r²SCAN relaxation (6 atoms, 72 k-points, 4 steps): 11 s on 4 vCPUs (Intel Xeon).", "r²SCAN single point with band energies, 3 runs (6 atoms, 72 k-points): from 6 s (bands at 8 k-points) to 12 s (bands at 108 k-points) on 4 vCPUs (Intel Xeon), summing to 29 s.", "Together these used 5.5 vCPU-minutes."]}}